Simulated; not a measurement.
{"formula": "CaVP2O7", "space_group": "P2_1/c", "property": "band gap", "method": {"name": "HSE06, without phonons or spin–orbit coupling", "program": "dft", "known_error": "In our tests on seven magnetic oxides of Ti or V, HSE06's gap was 0.9 to 2.2 eV wider than the measured one."}, "notes": ["Excitations within a partly filled d shell can absorb light far below this gap.", "The remaining notes are on the crystal's structure and ground state.", "r²SCAN+U can choose the wrong magnetic order, or give one to a crystal that really has none."], "structure": {"cell": {"a": 7.365, "b": 8.755, "c": 9.121, "beta": 116.64}, "sites": [["Ca", "4e", 0.2371, 0.0512, 0.3852], ["V", "4e", 0.2641, 0.0689, 0.8799], ["P", "4e", 0.0333, 0.7497, 0.9695], ["P", "4e", 0.4617, 0.732, 0.2692], ["O", "4e", 0.0219, 0.1069, 0.6381], ["O", "4e", 0.0552, 0.607, 0.3859], ["O", "4e", 0.1042, 0.2326, 0.9481], ["O", "4e", 0.2515, 0.6996, 0.1104], ["O", "4e", 0.3851, 0.2416, 0.2996], ["O", "4e", 0.4525, 0.6231, 0.8568], ["O", "4e", 0.4881, 0.589, 0.3731]], "relaxed_in": "r²SCAN+U (U = 1 eV on V)", "starting_structure": "a calculated one from the Materials Project"}, "values": {"band_gap_eV": 4.11, "gap_type": "direct", "valence_top_at": "Γ", "conduction_bottom_at": "Γ", "least_direct_gap_eV": 4.11, "sizes_of_the_largest_moments_within_atomic_spheres_μB": {"V": 2.28}}, "ground_state": {"method": "r²SCAN+U", "program": "dft", "energy_above_hull_meV_per_atom": 22, "band_gap_eV": 3.16, "magnetic_order": "antiferromagnetic"}, "notes_on_the_results": {"notes": ["The remaining notes are on the crystal's structure and ground state.", "Another structure of this formula, one from the Materials Project in space group P-1, lies 22 meV per atom below the crystal."]}, "run_times": {"this_property": ["HSE06 single point with band energies (44 atoms, 12 k-points, bands at 7 k-points, spin-polarised): 4.2 min on 16 vCPUs (Intel Xeon)."]}}